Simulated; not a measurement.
{"formula": "C14H10BrNO2", "space_group": "Cc", "property": "band gap under pressure", "method": {"name": "r²SCAN+rVV10, from cells of slightly less and more volume with the shape and atoms relaxed, at 0 K", "program": "dft", "known_error": "In our tests of r²SCAN on nine mostly stiff crystals without moments, the gap's dE/d ln V was on average 1.0 eV from the measured one and its dE/dP 7 meV per GPa, though a soft crystal's error per GPa can be many times that."}, "notes": ["Its molecules, chains or layers are only weakly bound to one another, so the modulus, and any slope per GPa, is rough.", "The remaining notes are on the crystal's structure and ground state.", "In a crystal of molecules, the gap in r²SCAN+rVV10 was typically 35 to 45% narrower than by G₀W₀ in our tests."], "caution": "Some of these results are doubtful; see the notes after them.", "structure": {"cell": {"a": 9.208, "b": 22.428, "c": 7.001, "beta": 124.46}, "sites": [["C", "4a", 0, 0.0027, 0], ["C", "4a", 0.0046, 0.3583, 0.684], ["C", "4a", 0.0018, 0.0644, 0.9879], ["C", "4a", 0.1471, 0.2744, 0.0374], ["C", "4a", 0.1561, 0.3272, 0.7471], ["C", "4a", 0.1722, 0.0201, 0.5681], ["C", "4a", 0.1779, 0.0842, 0.046], ["C", "4a", 0.2013, 0.4956, 0.3766], ["C", "4a", 0.2026, 0.4334, 0.364], ["C", "4a", 0.2293, 0.2854, 0.9248], ["C", "4a", 0.3511, 0.4715, 0.9458], ["C", "4a", 0.3535, 0.4024, 0.421], ["C", "4a", 0.4209, 0.1518, 0.2974], ["C", "4a", 0.497, 0.1945, 0.4752], ["H", "4a", 0.0813, 0.4822, 0.8304], ["H", "4a", 0.0826, 0.4091, 0.3072], ["H", "4a", 0.172, 0.1026, 0.897], ["H", "4a", 0.1982, 0.2415, 0.1734], ["H", "4a", 0.2178, 0.3362, 0.6565], ["H", "4a", 0.2476, 0.1165, 0.3633], ["H", "4a", 0.3493, 0.2618, 0.9782], ["H", "4a", 0.3517, 0.4233, 0.9551], ["H", "4a", 0.3536, 0.3541, 0.4098], ["H", "4a", 0.4514, 0.1088, 0.0466], ["O", "4a", 0.2243, 0.0713, 0.5987], ["O", "4a", 0.2747, 0.0264, 0.0928], ["N", "4a", 0.2663, 0.1233, 0.235], ["Br", "4a", 0.3895, 0.2117, 0.6346]], "relaxed_in": "r²SCAN+rVV10", "starting_structure": "a measured one from the Crystallography Open Database"}, "values": {"gap_slope_with_pressure_meV_per_GPa": -17.5, "gap_slope_with_log_volume_eV": 0.21, "least_direct_gap_slope_with_log_volume_eV": 0.31, "hydrostatic_bulk_modulus_GPa": 11.9}, "ground_state": {"method": "r²SCAN+rVV10", "program": "dft", "energy_above_hull_meV_per_atom": 256, "band_gap_eV": 3.03, "magnetic_order": "none"}, "notes_on_the_results": {"notes": ["With 2% less and more volume (steps of 0.02 in ln V), and the shape and atoms relaxed, the pressure changes by +0.26 and −0.22 GPa, which is a bulk modulus of 11.9 GPa. Each 1% of volume changes a by 0.24%, b by 0.45% and c by 0.33%, and the angles too.", "The r²SCAN+rVV10 gap changes by −4 meV when squeezed and by +4 meV when stretched, so dE/d ln V is 0.21 eV and dE/dP is −17.5 meV per GPa.", "The least direct gap changes by −6 meV when squeezed and by +6 meV when stretched, so its dE/d ln V is 0.31 eV and its dE/dP is −25.8 meV per GPa.", "A slope of under 1 eV in the volume is within the method's error, so even its sign is unsure.", "The remaining notes are on the crystal's structure and ground state.", "Its volume ends 5% smaller than in the measured structure from which it began. The calculation leaves out thermal and zero-point expansion."]}, "run_times": {"this_property": ["r²SCAN+rVV10 relaxation in a fixed cell, 7 runs (56 atoms, 80 k-points): from 79 s (2 steps) to 3.6 min (10 steps) on 16 vCPUs (Intel Xeon), summing to 16 min.", "r²SCAN+rVV10 single point with band energies, 3 runs (56 atoms): from 17 s (15 k-points, bands at 28 k-points) to 31 s (20 k-points, bands at 40 k-points) on 16 vCPUs, summing to 74 s.", "Together these used 4.6 vCPU-hours."]}}